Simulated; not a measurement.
{"property": "binding energies and charge levels of a defect pair", "host": "monoclinic ZrO₂", "formula": "ZrO2", "space_group": "P2_1/c", "defect": "Al on a site of Zr next to Ta on a site of Zr", "symbol": "Al_Zr–Ta_Zr", "method": "The defects' values and the gaps are calculated by DFT, and not measured. The main ones are the hybrid HSE06's, with PBE0's and r²SCAN's beside them where those were obtained. The program is the DFT code, a plane-wave PAW code, at 420 eV, with one mean-value k-point in each supercell. In every functional the cell is held at r²SCAN's lattice, and the host's sites and the distances between them are r²SCAN's. At each charge r²SCAN relaxed many starts in the small cell (sites, bonds made or broken, spins and random moves), and the best of those in the main cell. HSE06 then relaxed the best few at the charges that might be stable, with further starts where a carrier might settle on one atom. PBE0, whose gap is wider, relaxed HSE06's lowest states again. Charged cells have Kumagai and Oba's correction (Phys. Rev. B 89, 195205), by our own code, with the static permittivity. Band edges are the perfect crystal's in the same functional, a hybrid's from a coarse mesh plus r²SCAN's change to a fine one, and they aren't shifted to the measured gap. As a check of the size, r²SCAN's lowest structures were relaxed again in the large cell. There is no spin–orbit coupling, dispersion term or vibrational energy. Each run's spin is collinear and fixed. Open shells with no net spin were tried only on dangling bonds in a covalent crystal, or where some moments had turned over by themselves. Holes on separate anions were mostly tried only with parallel spins, so their net spin is undecided.", "known_error": "Against 60 measured levels of pairs, most of them in Si and none a deep one in an oxide, this method's HSE06 missed by 0.09 eV on average and by at most 0.42, so close levels or spins may be in the wrong order, and 14 of the 60 came out metastable or at or beyond a band's edge. Against 18 measured binding energies HSE06 missed by 0.21 eV on average and by at most 0.74, nearly always binding too strongly. Other functionals' values weren't checked against measurements. Levels in wide-gap oxides and nitrides are probably less sure, since they move with the share of exact exchange. The large cell moved about 95% of r²SCAN's levels and bindings by 0.09 eV or less, though it tends to move a layered host's further. Searching 61 defects again, with three times the random moves, found a lower state in HSE06 for 5 of them, by 0.2 to 0.5 eV, and at 7 of 183 stable charges.", "definitions": "The two parts are nearest neighbours of their kinds of site, and an interstitial lies beside its partner or on an atom beside it. A binding energy is the separate parts' energy less the pair's, so it's positive where they attract. At a fixed charge the parts share it in the cheapest way that their counted states allow, which may leave a hole (h⁺) or an electron (e⁻) to the crystal. At a given Fermi level each has its own stable charge, and electrons come and go at that level. A neutral defect is the lowest of its neutral state and its charged ones with their carriers given to the crystal, at the band's edge or self-trapped. Each charge has the lowest sites, shape and spin that were found for it, so a level may join states on unlike sites. Levels are thermodynamic. Stable charges, structures and unlabelled values are HSE06's. A level at or just beyond an edge is of a localised state, and may lie inside the real gap, above all where HSE06's is too narrow. Another functional's values are for the same charges, from its own valence band, and may lie outside its own gap. They're left out where no such state was obtained in it, or its lowest isn't counted. A state isn't counted if a carrier has over 30% of its weight spread on the far half of the atoms, so shallow, hydrogen-like levels are missing, and such a donor or acceptor shows as charged across the gap. Nor is one in which the host breaks down at an extreme charge, by joining its anions with more holes than the parts bring or by further atoms leaving their sites, though most that have a milder charge's shape do count, as do most pairs with v_O at +2. Such states weren't searched in full. A state's energy is its cell's less the perfect cell's, with its electrons exchanged at the valence band's top and no reservoir for its atoms. Its nearest atoms are in Å from its middle. An atom's moment is the spin in its share of the cell, which can be a neighbour's dangling bond's. A small v is a vacancy.", "notes_with_values_in_HSE06_unless_they_name_another_method": ["Some of these results are doubtful; see the notes after them."], "band_gap_eV": {"HSE06": 5.21, "PBE0": 5.97, "r2SCAN": 4.16}, "binding_energies": {"at_fixed_charge": [{"reaction": "Al_Zr(+1) + Ta_Zr(+1) → Al_Zr–Ta_Zr(+2)", "binding_eV": {"HSE06": -0.02, "PBE0": -0.02, "r2SCAN": 0.01, "r2SCAN_in_the_large_cell": 0.01}}, {"reaction": "Al_Zr(0) + Ta_Zr(+1) → Al_Zr–Ta_Zr(+1)", "binding_eV": {"HSE06": 0.15, "PBE0": 0.15, "r2SCAN": 0.18, "r2SCAN_in_the_large_cell": 0.18}}, {"reaction": "Al_Zr(-1) + Ta_Zr(+1) → Al_Zr–Ta_Zr(0)", "binding_eV": {"HSE06": 0.38, "PBE0": 0.38, "r2SCAN": 0.37, "r2SCAN_in_the_large_cell": 0.37}}, {"reaction": "Al_Zr(-1) + Ta_Zr(0) → Al_Zr–Ta_Zr(-1)", "binding_eV": {"HSE06": 0.15, "PBE0": 0.14, "r2SCAN": 0.17, "r2SCAN_in_the_large_cell": 0.17}}], "by_fermi_level_in_HSE06": [{"fermi_level": "the host's own trapped hole's", "reaction": "Al_Zr(+1) + Ta_Zr(+1) → Al_Zr–Ta_Zr(+2)", "doubt": "Undecided, since in HSE06 it would move by -0.8 eV with the rearranged states that aren't counted.", "binding_eV": {"HSE06": -0.02}}, {"fermi_level": "mid-gap", "reaction": "Al_Zr(-1) + Ta_Zr(+1) → Al_Zr–Ta_Zr(0)", "binding_eV": {"HSE06": 0.38}}, {"fermi_level": "the conduction band's bottom", "reaction": "Al_Zr(-1) + Ta_Zr(0) → Al_Zr–Ta_Zr(-1)", "binding_eV": {"HSE06": 0.15}}], "between_neutral_defects_in_HSE06": {"binding_eV": {"HSE06": 4.04}, "with_their_carriers_in_the_crystal": []}, "further_apart_in_r2SCAN": {"charge": 0, "about": "Some pairings beyond nearest neighbours, on the nearest pair's kinds of site, each relaxed once at its spin, with no search. A negative energy means that it's bound more strongly.", "pairings": [{"sites_apart_Å": 4.56, "energy_above_the_nearest_pair_eV": {"r2SCAN": 0.22}}]}}, "stable_charges_in_HSE06": [2, 1, 0, -1], "charge_transition_levels": [{"transition": "(+2/+1)", "above_valence_band_eV": {"HSE06": 0.37, "PBE0": 0.75, "r2SCAN": -0.17, "r2SCAN_in_the_large_cell": -0.18}, "below_conduction_band_in_HSE06_eV": 4.84}, {"transition": "(+1/0)", "above_valence_band_eV": {"HSE06": 0.69, "PBE0": 1.07, "r2SCAN": 0.06, "r2SCAN_in_the_large_cell": 0.06}, "below_conduction_band_in_HSE06_eV": 4.52}, {"transition": "(0/-1)", "above_valence_band_eV": {"HSE06": 4.8, "PBE0": 5.2, "r2SCAN": 4.07, "r2SCAN_in_the_large_cell": 4.06}, "below_conduction_band_in_HSE06_eV": 0.41}], "levels_at_or_just_beyond_an_edge_in_HSE06": [{"transition": "(-1/-2)", "above_valence_band_eV": {"HSE06": 5.26, "PBE0": 5.67}, "below_conduction_band_in_HSE06_eV": -0.05, "below_conduction_band_in_PBE0_eV": 0.3}], "parts_alone": {"Al_Zr": {"stable_charges_in_HSE06": [1, 0, -1], "charge_transition_levels": [{"transition": "(+1/0)", "above_valence_band_eV": {"HSE06": 0.54, "PBE0": 0.92, "r2SCAN": 0.0, "r2SCAN_in_the_large_cell": -0.01}, "below_conduction_band_in_HSE06_eV": 4.67}, {"transition": "(0/-1)", "above_valence_band_eV": {"HSE06": 0.91, "PBE0": 1.3, "r2SCAN": 0.26, "r2SCAN_in_the_large_cell": 0.25}, "below_conduction_band_in_HSE06_eV": 4.3}]}, "Ta_Zr": {"stable_charges_in_HSE06": [1, 0], "charge_transition_levels": [{"transition": "(+1/0)", "above_valence_band_eV": {"HSE06": 4.57, "PBE0": 4.96, "r2SCAN": 3.87, "r2SCAN_in_the_large_cell": 3.87}, "below_conduction_band_in_HSE06_eV": 0.64}]}}, "states": [{"method": "HSE06", "charge": 2, "stable_for_fermi_levels_eV": [0.0, 0.37], "net_spin_μB": 2, "structure": "One Al lies 0.39 Å from a 7-fold site of Zr, with 6 O at 1.86 to 2.07 Å. One Ta lies on a 7-fold site of Zr, with 7 O at 1.92 to 2.27 Å. Those two atoms are 3.91 Å apart. Its largest moments, in μB, are 0.90 on O, 0.73 on O and 0.19 on O.", "energy_eV": {"HSE06": -2094.803}, "of_which_Kumagai_Oba_correction_eV": 0.011, "nearest_atoms": ["Al 0.93 0.15 1.71", "Ta -0.93 -0.15 -1.71", "O 2.55 -0.76 1.69", "O 1.67 0.97 3.26", "O -2.02 -1.55 -0.99", "O -0.12 -1.20 2.60", "O -2.53 0.97 -1.98", "O -0.53 1.38 2.20", "O 0.13 -0.71 0.06", "O -1.63 -0.77 -3.52", "O 0.59 -1.21 -2.56", "O -0.45 1.44 -0.52", "O 1.92 1.65 0.68", "O 0.18 1.42 -2.92"], "next_state_found": {"method": "HSE06", "higher_by_eV": {"HSE06": 0.12}, "net_spin_μB": 2, "structure": "One Al lies 0.35 Å from a 7-fold site of Zr, with 6 O at 1.90 to 2.05 Å. One Ta lies on a 7-fold site of Zr, with 7 O at 1.95 to 2.25 Å. Those two atoms are 3.70 Å apart. Its largest moments, in μB, are 0.90 on O and 0.84 on O."}}, {"method": "HSE06", "charge": 1, "stable_for_fermi_levels_eV": [0.37, 0.69], "net_spin_μB": 1, "structure": "One Al lies 0.39 Å from a 7-fold site of Zr, with 6 O at 1.85 to 2.07 Å. One Ta lies on a 7-fold site of Zr, with 7 O at 1.95 to 2.26 Å. Those two atoms are 3.80 Å apart. Its largest moments, in μB, are 0.89 on O.", "energy_eV": {"HSE06": -2094.433}, "of_which_Kumagai_Oba_correction_eV": -0.071, "nearest_atoms": ["Al 0.91 0.09 1.66", "Ta -0.91 -0.09 -1.66", "O 2.54 -0.80 1.66", "O 1.65 0.93 3.23", "O -0.14 -1.23 2.58", "O -2.05 -1.52 -0.99", "O -0.42 1.47 -0.57", "O -0.55 1.33 2.18", "O -2.58 0.95 -2.00", "O 0.57 -1.19 -2.57", "O 1.93 1.60 0.66", "O 0.16 -0.94 0.02", "O -1.65 -0.77 -3.53", "O 0.17 1.38 -2.99"], "next_state_found": {"method": "HSE06", "higher_by_eV": {"HSE06": 0.06}, "net_spin_μB": 1, "structure": "One Al lies 0.41 Å from a 7-fold site of Zr, with 6 O at 1.85 to 2.19 Å. One Ta lies on a 7-fold site of Zr, with 7 O at 1.94 to 2.23 Å. Those two atoms are 3.89 Å apart. Its largest moments, in μB, are 0.88 on O."}}, {"method": "HSE06", "charge": 0, "stable_for_fermi_levels_eV": [0.69, 4.8], "net_spin_μB": 0, "structure": "One Al lies on a 7-fold site of Zr, with 6 O at 1.87 to 2.11 Å. One Ta lies on a 7-fold site of Zr, with 7 O at 1.94 to 2.30 Å. Those two atoms are 3.59 Å apart.", "energy_eV": {"HSE06": -2093.747}, "of_which_Kumagai_Oba_correction_eV": 0, "nearest_atoms": ["Al 0.15 1.10 -1.41", "Ta -0.15 -1.10 1.41", "O -1.41 2.11 -1.53", "O -0.53 0.33 -3.04", "O -1.35 0.24 2.15", "O 1.50 -0.32 0.72", "O -1.76 -2.25 1.10", "O 1.70 -0.03 -2.04", "O 0.94 2.22 0.08", "O -0.78 -0.41 -0.41", "O 0.48 -2.58 2.74", "O 1.30 2.54 -2.45", "O 0.89 -0.13 3.11", "O 0.90 -2.75 0.19"], "next_state_found": {"method": "HSE06", "higher_by_eV": {"HSE06": 0.03}, "net_spin_μB": 0, "structure": "One Al lies on a 7-fold site of Zr, with 6 O at 1.86 to 2.17 Å. One Ta lies on a 7-fold site of Zr, with 7 O at 1.95 to 2.22 Å. Those two atoms are 3.80 Å apart."}}, {"method": "HSE06", "charge": -1, "stable_for_fermi_levels_eV": [4.8, 5.21], "net_spin_μB": 1, "structure": "One Al lies on a 7-fold site of Zr, with 6 O at 1.86 to 2.12 Å. One Ta lies on a 7-fold site of Zr, with 7 O at 2.02 to 2.23 Å. Those two atoms are 3.77 Å apart. Its largest moments, in μB, are 0.59 on Ta.", "energy_eV": {"HSE06": -2088.948}, "of_which_Kumagai_Oba_correction_eV": 0.218, "nearest_atoms": ["Al -0.95 -0.14 -1.62", "Ta 0.95 0.14 1.62", "O -2.49 0.90 -1.75", "O -1.60 -0.87 -3.29", "O -1.86 -1.58 -0.70", "O 0.61 -1.47 0.44", "O 2.10 1.64 0.90", "O 0.64 -1.27 -2.30", "O 2.68 -0.94 1.96", "O -0.16 1.02 -0.10", "O 0.22 1.30 -2.65", "O -0.55 1.31 2.57", "O 1.73 0.85 3.48", "O -0.10 -1.30 2.93"], "next_state_found": {"method": "HSE06", "higher_by_eV": {"HSE06": 0.07}, "net_spin_μB": 1, "structure": "One Al lies on a 7-fold site of Zr, with 6 O at 1.87 to 2.17 Å. One Ta lies on a 7-fold site of Zr, with 7 O at 2.01 to 2.24 Å. Those two atoms are 3.09 Å apart. Its largest moments, in μB, are 0.64 on Ta."}}, {"method": "HSE06", "charge": -2, "stable_for_fermi_levels_eV": null, "net_spin_μB": 2, "structure": "One Al lies 0.31 Å from a 7-fold site of Zr, with 6 O at 1.87 to 2.15 Å. One Ta lies on a 7-fold site of Zr, with 7 O at 2.07 to 2.25 Å. Those two atoms are 3.10 Å apart. Its largest moments, in μB, are 1.11 on Ta.", "energy_eV": {"HSE06": -2083.688}, "of_which_Kumagai_Oba_correction_eV": 0.553}, {"method": "HSE06", "charge": -3, "stable_for_fermi_levels_eV": null, "net_spin_μB": 1, "structure": "One Al lies on a 7-fold site of Zr, with 6 O at 1.88 to 2.18 Å. One Ta lies on a 7-fold site of Zr, with 7 O at 2.10 to 2.24 Å. Those two atoms are 3.41 Å apart. Its largest moments, in μB, are 0.61 on Ta.", "energy_eV": {"HSE06": -2078.193}, "of_which_Kumagai_Oba_correction_eV": 1.052}, {"method": "HSE06", "charge": -4, "stable_for_fermi_levels_eV": null, "net_spin_μB": 0, "structure": "One Al lies on a 7-fold site of Zr, with 6 O at 1.89 to 2.13 Å. One Ta lies 0.34 Å from a 7-fold site of Zr, with 7 O at 2.08 to 2.28 Å and 1 Zr at 2.77 Å. Those two atoms are 3.39 Å apart.", "energy_eV": {"HSE06": -2072.764}, "of_which_Kumagai_Oba_correction_eV": 1.676}], "search": {"charges_tried": [-6, -5, -4, -3, -2, -1, 0, 1, 2, 3], "r2SCAN_relaxations_in_the_small_cell": 582, "r2SCAN_relaxations_in_the_main_cell": 59, "HSE06_relaxations": 32}, "host_crystal": {"lattice": "relaxed in r²SCAN", "primitive_cell_Å": ["5.1540 0.0000 -0.0098", "0.0000 5.2256 0.0000", "-0.8618 0.0000 5.2606"], "atoms_Å": ["Zr 0.9036 0.2201 1.5249", "Zr 3.3885 5.0055 3.7259", "Zr 3.8195 2.8328 1.0956", "Zr 0.4727 2.3927 4.1552", "O -0.1904 3.8812 2.7459", "O 4.4826 1.3444 2.5049", "O 4.0516 1.2684 5.1352", "O 0.2405 3.9572 0.1156", "O 1.6574 0.8734 3.4432", "O 2.6348 4.3522 1.8076", "O 2.2039 3.4861 4.4379", "O 2.0883 1.7394 0.8129"], "static_permittivity_in_r2SCAN_xx_yy_zz": [22.5, 21.0, 16.8], "supercells": {"small": {"atoms": 72, "nearest_image_Å": 9.6}, "main": {"atoms": 144, "nearest_image_Å": 12.5, "matrix": [[-1, -2, -1], [1, -2, 1], [-2, 1, 1]], "k_point": [0.23, -0.23, 0.208]}, "large": {"atoms": 288, "nearest_image_Å": 16}}}, "notes_on_the_results": {"notes_with_values_in_HSE06_unless_they_name_another_method": ["Al_Zr–Ta_Zr(-2) has another spin within 0.1 eV, so its spin is undecided.", "Al_Zr–Ta_Zr(+2) has a state in which atoms of the host have joined or left their sites to take the further holes, which isn't counted. It would lie under the less positive charges for a Fermi level below 0.97 eV. The state that is given lies 0.89 eV above it.", "Al_Zr–Ta_Zr(+3) has a state in which atoms of the host have joined or left their sites to take the further holes, which isn't counted. It would lie under the less positive charges for a Fermi level below 0.89 eV.", "Al_Zr(+1) has a state in which atoms of the host have joined or left their sites to take the further holes, which isn't counted. It would lie under the less positive charges for a Fermi level below 1.12 eV. The state that is given lies 0.79 eV above it.", "Al_Zr(+2) has a state in which atoms of the host have joined or left their sites to take the further holes, which isn't counted. It would lie under the less positive charges for a Fermi level below 1.07 eV.", "Ta_Zr(+3) has a state in which atoms of the host have joined or left their sites to take the further holes, which isn't counted. It would lie under the less positive charges for a Fermi level below 0.52 eV.", "In HSE06 the host traps a hole by itself, 0.17 eV from the band's edge, so a further one that a defect holds no more than 0.05 eV deeper isn't counted."]}, "run_times": ["search of many r²SCAN relaxations, four at a time, in the small cell, 13 runs (72 atoms): 732 to 1,589 s each on 16 vCPUs (AMD EPYC).", "r²SCAN relaxation, in the main cell, 61 runs: 39 to 367 s each on 8 vCPUs (AMD EPYC, Intel Xeon).", "HSE06 band edges, in the primitive cell (12 atoms): 15 s on 32 vCPUs (AMD EPYC).", "r²SCAN band edges, in the primitive cell, 2 runs (12 atoms): 4 to 33 s each on 32 vCPUs (AMD EPYC).", "HSE06 relaxation, in the main cell, 33 runs: 6 to 25 s each on one H100.", "r²SCAN relaxation, in the large cell, 6 runs: 4 to 10 s each on one H100.", "PBE0 relaxation, in the main cell, 6 runs: 6 to 14 s each on one H100.", "PBE0 band edges, in the primitive cell (12 atoms): 13 s on 32 vCPUs (AMD EPYC)."]}